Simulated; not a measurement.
{"material": "amorphous Sc₂O₃ on SiGe", "family": "amorphous insulators on silicon, germanium and other cubic channels", "design": {"channel": "SiGe", "host": "Sc", "guest": null, "share": 0.5, "nitrogen": 0}, "what": "one periodic stack of amorphous Sc₂O₃ and SiGe(001), with two interfaces", "formula": "Sc50Ge44O91Si44", "method": "A stack is periodic, with two abrupt interfaces on SiGe(001), and has no native oxide, interlayer, hydrogen or fixed charge. The insulator has just enough extra anions to take the electrons of the faces' cut bonds. The channel is an unstrained, ordered cell of eight atoms, and not a random alloy. The insulator was melted and quenched between the faces by the learned potential PET-MAD, with every mass set to 25 u, under restraints that keep the channel whole, its back bonds free of anions, the anions apart and the film unpolarised. Then r²SCAN relaxed it for up to about eight steps at one k-point, with the channel's inner planes held, and lined up the two sides by the potentials at their atoms. The insulator's edges are medians over 6 cells of the glass alone, which PET-MAD quenched and r²SCAN relaxed. They are from PBE0 with 1/ε∞ of exact exchange, in one snapshot of PET-MAD's zero-point and 300 K vibrations. The channel's edges are HSE06's at r²SCAN's lattice, with the valence edge raised as spin–orbit coupling raises r²SCAN's. The code is our DFT code, but for the channel's lattice and spin–orbit shift and the glass's ε∞, which are VASP's.", "check_against_measurements": {"summary": "This method failed its check, against internal photoemission from one group on 12 channels and photoemission from seven groups on silicon. Between channels, a change in the insulator's conduction edge over the channel's valence edge was 0.68 eV off (root mean square), where 0.5 was allowed and predicting no change gives 0.70. A change of insulator was 0.69 eV off for electrons, against 0.64, and 0.87 for holes, against 0.92. Without silica, both were about twice as far off as predicting no change. Against internal photoemission, the conduction edges of insulators other than silica lay 0.5 eV too low on silicon, on average, and 0.5 eV too high on germanium. Barriers for holes were 0.7 eV too high on average, and Al₂O₃'s and HfO₂'s on silicon 0.9 to 2.3 eV too high. Nine of the alloy channels weren't compared, SiGe among them. The channel's gap, which the barrier for electrons subtracts, is unchecked, as are the density, the permittivity and the bonds.", "properties": {}}, "caveats": ["The potential feels no long-range field, and it sets where the ions near the interface end up, and so the interface's dipole. Melting eight pairs again in r²SCAN moved their mean barriers by up to 0.7 eV, and the standard errors leave that out.", "A stack has a gap if r²SCAN gives it over 0.3 eV at its one k-point. The others are averaged in, and the mean is unsound if they are the majority.", "By our own rule, a cell is partly crystallised if its cations' strongest Bragg peak is over half a perfect crystal's. Glassy ones have 0.15 to 0.4 of it, and some lie between.", "The hybrid's gaps of these glasses can miss those of real films by about 2 eV either way. Silica's is 9.9 eV against a measured 8.9 (Afanas'ev and Stesmans, 2000)."], "this_stack": {"electron_barrier_ev": 1.955, "hole_barrier_ev": 2.942, "r2scan_gap_at_one_k_point_ev": 0.84}, "mean_of_all_stacks": {"electron_barrier_ev": 1.944, "hole_barrier_ev": 2.953, "percent_with_a_gap": 90.0}, "partly_crystallised": false, "strongest_bragg_peak_of_the_cations": 0.219, "mean_atom_of_the_channel_faces": {"bonds_to_insulator_anions": 2.062, "bonds_to_insulator_cations": 0.125, "bonds_along_the_face": 0.0, "share_with_under_four_bonds": 0.0}, "largest_force_left_ev_angstrom": 0.117, "quench_ps": 14.1, "structure_from_learned_potential": {"lattice_angstrom": [[11.106, 0.0, 0.0], [0.0, 11.106, 0.0], [0.0, 0.0, 30.215]], "sites_fractional": [["Si", 0.995, 0.9799, 0.45], ["Ge", 0.2662, 0.2703, 0.461], ["Si", 0.0209, 0.5178, 0.4874], ["Ge", 0.225, 0.7331, 0.4677], ["Si", 0.5262, 0.0445, 0.4634], ["Ge", 0.7525, 0.2361, 0.4605], ["Si", 0.4963, 0.4554, 0.4601], ["Ge", 0.7677, 0.7833, 0.4618], ["Si", 0.1126, 0.3905, 0.4204], ["Ge", 0.3824, 0.1315, 0.4136], ["Si", 0.1268, 0.861, 0.4106], ["Ge", 0.3839, 0.6183, 0.4222], ["Si", 0.6298, 0.3656, 0.411], ["Ge", 0.8831, 0.1233, 0.4105], ["Si", 0.6196, 0.8904, 0.4175], ["Ge", 0.889, 0.6189, 0.4218], ["Si", 0.0084, 0.2572, 0.3694], ["Ge", 0.2501, 0.0005, 0.369], ["Si", 0.9979, 0.7422, 0.3677], ["Ge", 0.247, 0.5035, 0.3714], ["Si", 0.5046, 0.2489, 0.3658], ["Ge", 0.7461, 0.0017, 0.3672], ["Si", 0.5019, 0.7515, 0.3724], ["Ge", 0.7523, 0.5063, 0.3703], ["Si", 0.1223, 0.125, 0.3216], ["Ge", 0.3778, 0.375, 0.3216], ["Si", 0.1223, 0.625, 0.3216], ["Ge", 0.3778, 0.875, 0.3216], ["Si", 0.6223, 0.125, 0.3216], ["Ge", 0.8778, 0.375, 0.3216], ["Si", 0.6223, 0.625, 0.3216], ["Ge", 0.8778, 0.875, 0.3216], ["Si", 0.0027, 0.0, 0.2757], ["Ge", 0.2472, 0.25, 0.2757], ["Si", 0.0027, 0.5, 0.2757], ["Ge", 0.2472, 0.75, 0.2757], ["Si", 0.5027, 0.0, 0.2757], ["Ge", 0.7472, 0.25, 0.2757], ["Si", 0.5027, 0.5, 0.2757], ["Ge", 0.7472, 0.75, 0.2757], ["Si", 0.1223, 0.375, 0.2297], ["Ge", 0.3778, 0.125, 0.2297], ["Si", 0.1223, 0.875, 0.2297], ["Ge", 0.3778, 0.625, 0.2297], ["Si", 0.6223, 0.375, 0.2297], ["Ge", 0.8778, 0.125, 0.2297], ["Si", 0.6223, 0.875, 0.2297], ["Ge", 0.8778, 0.625, 0.2297], ["Si", 0.0027, 0.25, 0.1838], ["Ge", 0.2472, 0.0, 0.1838], ["Si", 0.0027, 0.75, 0.1838], ["Ge", 0.2472, 0.5, 0.1838], ["Si", 0.5027, 0.25, 0.1838], ["Ge", 0.7472, 0.0, 0.1838], ["Si", 0.5027, 0.75, 0.1838], ["Ge", 0.7472, 0.5, 0.1838], ["Si", 0.1223, 0.125, 0.1378], ["Ge", 0.3778, 0.375, 0.1378], ["Si", 0.1223, 0.625, 0.1378], ["Ge", 0.3778, 0.875, 0.1378], ["Si", 0.6223, 0.125, 0.1378], ["Ge", 0.8778, 0.375, 0.1378], ["Si", 0.6223, 0.625, 0.1378], ["Ge", 0.8778, 0.875, 0.1378], ["Si", 0.0026, 0.0003, 0.0901], ["Ge", 0.2526, 0.2468, 0.0897], ["Si", 0.0044, 0.4994, 0.0937], ["Ge", 0.2484, 0.7473, 0.0931], ["Si", 0.5034, 0.0053, 0.0907], ["Ge", 0.7439, 0.2515, 0.0903], ["Si", 0.504, 0.4992, 0.0891], ["Ge", 0.7453, 0.7531, 0.0896], ["Si", 0.1241, 0.3779, 0.0475], ["Ge", 0.3923, 0.1344, 0.0407], ["Si", 0.1283, 0.8715, 0.0469], ["Ge", 0.375, 0.6268, 0.0448], ["Si", 0.6243, 0.3768, 0.0405], ["Ge", 0.8744, 0.1263, 0.044], ["Si", 0.6211, 0.8855, 0.0428], ["Ge", 0.8839, 0.624, 0.0485], ["Si", 0.9949, 0.2635, 0.0036], ["Ge", 0.2833, 0.9719, 0.0023], ["Si", 0.0132, 0.7384, 0.0034], ["Ge", 0.219, 0.5242, 0.9976], ["Si", 0.5146, 0.2566, 0.9877], ["Ge", 0.7224, 0.0378, 0.9914], ["Si", 0.4879, 0.7644, 0.0016], ["Ge", 0.7826, 0.4849, 0.998], ["Sc", 0.9565, 0.3216, 0.9141], ["O", 0.1375, 0.9561, 0.5732], ["O", 0.657, 0.0217, 0.7343], ["O", 0.2588, 0.9868, 0.8622], ["O", 0.9601, 0.7838, 0.5579], ["Sc", 0.0869, 0.3745, 0.8274], ["O", 0.8185, 0.5413, 0.6093], ["O", 0.4619, 0.2954, 0.5947], ["O", 0.632, 0.285, 0.8378], ["O", 0.4418, 0.9002, 0.6992], ["O", 0.0052, 0.9909, 0.8845], ["Sc", 0.6866, 0.1622, 0.7846], ["Sc", 0.1604, 0.7066, 0.6715], ["O", 0.1731, 0.8219, 0.7226], ["O", 0.9785, 0.6535, 0.6848], ["O", 0.9772, 0.1162, 0.5828], ["O", 0.8632, 0.9795, 0.6395], ["O", 0.9027, 0.369, 0.982], ["Sc", 0.5182, 0.1431, 0.5595], ["O", 0.1166, 0.6312, 0.496], ["Sc", 0.6073, 0.2749, 0.647], ["O", 0.233, 0.7614, 0.8077], ["O", 0.5004, 0.1838, 0.7777], ["O", 0.5669, 0.4975, 0.7703], ["O", 0.8652, 0.1181, 0.764], ["O", 0.5847, 0.4808, 0.5014], ["O", 0.4872, 0.8418, 0.5928], ["Sc", 0.6683, 0.1511, 0.8909], ["O", 0.8913, 0.8933, 0.4743], ["O", 0.6921, 0.2817, 0.5828], ["Sc", 0.3333, 0.8501, 0.7585], ["Sc", 0.8769, 0.7983, 0.6558], ["O", 0.3585, 0.2668, 0.8497], ["O", 0.7394, 0.7647, 0.6122], ["Sc", 0.8216, 0.053, 0.7004], ["O", 0.7977, 0.2812, 0.8958], ["O", 0.4203, 0.6795, 0.7665], ["O", 0.2481, 0.0056, 0.9475], ["O", 0.6255, 0.4373, 0.677], ["O", 0.4504, 0.3238, 0.9473], ["O", 0.7492, 0.7971, 0.8818], ["Sc", 0.4888, 0.4447, 0.556], ["O", 0.7416, 0.3184, 0.7553], ["O", 0.2372, 0.2759, 0.6887], ["O", 0.4544, 0.0118, 0.509], ["Sc", 0.3753, 0.934, 0.6358], ["Sc", 0.8862, 0.8785, 0.9123], ["O", 0.84, 0.87, 0.717], ["Sc", 0.9505, 0.9608, 0.5411], ["O", 0.2512, 0.5613, 0.6963], ["O", 0.3042, 0.0455, 0.7592], ["O", 0.6108, 0.0543, 0.6018], ["Sc", 0.7732, 0.3988, 0.8399], ["O", 0.6223, 0.1459, 0.4845], ["Sc", 0.4772, 0.0656, 0.7254], ["O", 0.9347, 0.8175, 0.9701], ["O", 0.8376, 0.5366, 0.7853], ["Sc", 0.548, 0.6343, 0.8172], ["O", 0.3599, 0.0723, 0.5846], ["O", 0.9164, 0.3031, 0.8152], ["Sc", 0.2751, 0.5846, 0.8053], ["O", 0.9838, 0.4681, 0.8794], ["Sc", 0.3914, 0.0824, 0.8248], ["O", 0.7634, 0.193, 0.6644], ["Sc", 0.8248, 0.6728, 0.5581], ["Sc", 0.8377, 0.6917, 0.8296], ["O", 0.0624, 0.0349, 0.4935], ["Sc", 0.6558, 0.6618, 0.9116], ["O", 0.7123, 0.6647, 0.705], ["O", 0.0729, 0.2261, 0.8698], ["O", 0.343, 0.5486, 0.5641], ["O", 0.2485, 0.8199, 0.5168], ["O", 0.767, 0.0123, 0.936], ["Sc", 0.1355, 0.7749, 0.5756], ["O", 0.1025, 0.5912, 0.6093], ["Sc", 0.4697, 0.3525, 0.8034], ["Sc", 0.1135, 0.8484, 0.8443], ["O", 0.0901, 0.4117, 0.5171], ["O", 0.7531, 0.0591, 0.8404], ["O", 0.1125, 0.516, 0.78], ["Sc", 0.3504, 0.865, 0.9022], ["Sc", 0.0607, 0.0122, 0.635], ["O", 0.0504, 0.8334, 0.6391], ["Sc", 0.1427, 0.0898, 0.9048], ["O", 0.0211, 0.0525, 0.7026], ["O", 0.5067, 0.7636, 0.8716], ["Sc", 0.4254, 0.6783, 0.603], ["O", 0.5749, 0.5721, 0.5858], ["Sc", 0.6653, 0.8258, 0.7345], ["O", 0.4797, 0.9308, 0.796], ["Sc", 0.4281, 0.5558, 0.7176], ["Sc", 0.0163, 0.89, 0.7456], ["Sc", 0.3174, 0.2127, 0.6326], ["O", 0.3897, 0.3691, 0.4839], ["O", 0.6161, 0.1579, 0.9694], ["O", 0.2084, 0.4938, 0.859], ["O", 0.9649, 0.7478, 0.7849], ["Sc", 0.6526, 0.8869, 0.573], ["O", 0.4831, 0.6422, 0.6635], ["Sc", 0.6566, 0.5987, 0.6441], ["Sc", 0.9226, 0.2867, 0.7485], ["O", 0.9839, 0.7343, 0.875], ["Sc", 0.1806, 0.1294, 0.7222], ["O", 0.4711, 0.1742, 0.6731], ["O", 0.6965, 0.5691, 0.8546], ["O", 0.1964, 0.3062, 0.5928], ["O", 0.7817, 0.0002, 0.5495], ["Sc", 0.3529, 0.4045, 0.8934], ["O", 0.757, 0.547, 0.9466], ["O", 0.9791, 0.4231, 0.7058], ["O", 0.8973, 0.54, 0.5178], ["O", 0.0511, 0.9813, 0.7996], ["O", 0.8413, 0.2829, 0.5056], ["Sc", 0.7931, 0.1221, 0.6003], ["O", 0.2184, 0.7545, 0.8976], ["O", 0.276, 0.7768, 0.6237], ["Sc", 0.6073, 0.9006, 0.8438], ["O", 0.3903, 0.8574, 0.9778], ["O", 0.6808, 0.7693, 0.7965], ["O", 0.3384, 0.4347, 0.7642], ["Sc", 0.943, 0.1055, 0.8275], ["Sc", 0.1103, 0.603, 0.9022], ["O", 0.2342, 0.0533, 0.6582], ["O", 0.1073, 0.2658, 0.7655], ["O", 0.099, 0.636, 0.9779], ["Sc", 0.8159, 0.3945, 0.5577], ["Sc", 0.1857, 0.4734, 0.5705], ["O", 0.4384, 0.5083, 0.847], ["O", 0.5199, 0.0394, 0.8749], ["Sc", 0.2636, 0.0108, 0.5296], ["O", 0.2301, 0.191, 0.5109], ["O", 0.0542, 0.2052, 0.959], ["Sc", 0.9755, 0.5951, 0.7486], ["Sc", 0.0689, 0.2456, 0.551], ["O", 0.9613, 0.3598, 0.5919], ["O", 0.2347, 0.4818, 0.9417], ["Sc", 0.7103, 0.4862, 0.7352], ["Sc", 0.9691, 0.491, 0.6409], ["O", 0.7124, 0.7662, 0.518], ["Sc", 0.1852, 0.4087, 0.7268], ["O", 0.5547, 0.6906, 0.9643]]}, "structure_after_r2scan": {"lattice_angstrom": [[11.106, 0.0, 0.0], [0.0, 11.106, 0.0], [0.0, 0.0, 30.215]], "sites_fractional": [["Si", 0.9855, 0.9872, 0.4494], ["Ge", 0.2703, 0.2563, 0.4583], ["Si", 0.026, 0.4969, 0.483], ["Ge", 0.22, 0.7249, 0.4662], ["Si", 0.5307, 0.0344, 0.4619], ["Ge", 0.7468, 0.236, 0.4581], ["Si", 0.4874, 0.4565, 0.4585], ["Ge", 0.7716, 0.7761, 0.4594], ["Si", 0.1141, 0.3779, 0.4203], ["Ge", 0.3878, 0.124, 0.4121], ["Si", 0.1224, 0.8637, 0.4124], ["Ge", 0.3785, 0.6179, 0.4209], ["Si", 0.6261, 0.3682, 0.4109], ["Ge", 0.8757, 0.1251, 0.4079], ["Si", 0.6225, 0.8822, 0.417], ["Ge", 0.8912, 0.6143, 0.4216], ["Si", 0.0061, 0.2548, 0.3679], ["Ge", 0.249, 0.9972, 0.3687], ["Si", 0.9964, 0.7429, 0.3679], ["Ge", 0.2439, 0.4991, 0.3709], ["Si", 0.5052, 0.2485, 0.3652], ["Ge", 0.7431, 0.9977, 0.366], ["Si", 0.4997, 0.7492, 0.3715], ["Ge", 0.7521, 0.506, 0.3697], ["Si", 0.1223, 0.125, 0.3216], ["Ge", 0.3778, 0.375, 0.3216], ["Si", 0.1223, 0.625, 0.3216], ["Ge", 0.3778, 0.875, 0.3216], ["Si", 0.6223, 0.125, 0.3216], ["Ge", 0.8778, 0.375, 0.3216], ["Si", 0.6223, 0.625, 0.3216], ["Ge", 0.8778, 0.875, 0.3216], ["Si", 0.0027, 0.0, 0.2757], ["Ge", 0.2472, 0.25, 0.2757], ["Si", 0.0027, 0.5, 0.2757], ["Ge", 0.2472, 0.75, 0.2757], ["Si", 0.5027, 0.0, 0.2757], ["Ge", 0.7472, 0.25, 0.2757], ["Si", 0.5027, 0.5, 0.2757], ["Ge", 0.7472, 0.75, 0.2757], ["Si", 0.1223, 0.375, 0.2297], ["Ge", 0.3778, 0.125, 0.2297], ["Si", 0.1223, 0.875, 0.2297], ["Ge", 0.3778, 0.625, 0.2297], ["Si", 0.6223, 0.375, 0.2297], ["Ge", 0.8778, 0.125, 0.2297], ["Si", 0.6223, 0.875, 0.2297], ["Ge", 0.8778, 0.625, 0.2297], ["Si", 0.0027, 0.25, 0.1838], ["Ge", 0.2472, 0.0, 0.1838], ["Si", 0.0027, 0.75, 0.1838], ["Ge", 0.2472, 0.5, 0.1838], ["Si", 0.5027, 0.25, 0.1838], ["Ge", 0.7472, 0.0, 0.1838], ["Si", 0.5027, 0.75, 0.1838], ["Ge", 0.7472, 0.5, 0.1838], ["Si", 0.1223, 0.125, 0.1378], ["Ge", 0.3778, 0.375, 0.1378], ["Si", 0.1223, 0.625, 0.1378], ["Ge", 0.3778, 0.875, 0.1378], ["Si", 0.6223, 0.125, 0.1378], ["Ge", 0.8778, 0.375, 0.1378], ["Si", 0.6223, 0.625, 0.1378], ["Ge", 0.8778, 0.875, 0.1378], ["Si", 0.0012, 0.0, 0.0903], ["Ge", 0.2516, 0.2477, 0.0903], ["Si", 0.0014, 0.5011, 0.0938], ["Ge", 0.2482, 0.7468, 0.0932], ["Si", 0.5015, 0.0068, 0.0909], ["Ge", 0.7437, 0.2512, 0.0903], ["Si", 0.5024, 0.4994, 0.0892], ["Ge", 0.7446, 0.7539, 0.0902], ["Si", 0.1215, 0.3777, 0.0483], ["Ge", 0.3879, 0.1344, 0.0402], ["Si", 0.126, 0.8704, 0.047], ["Ge", 0.3726, 0.6249, 0.0439], ["Si", 0.6223, 0.3761, 0.0403], ["Ge", 0.8728, 0.1244, 0.0434], ["Si", 0.6189, 0.8852, 0.0434], ["Ge", 0.8796, 0.6244, 0.0479], ["Si", 0.9925, 0.2643, 0.0045], ["Ge", 0.2791, 0.9708, 0.003], ["Si", 0.0113, 0.7379, 0.0037], ["Ge", 0.2138, 0.522, 0.9979], ["Si", 0.5125, 0.2551, 0.9884], ["Ge", 0.7184, 0.0361, 0.9919], ["Si", 0.4854, 0.7657, 0.0023], ["Ge", 0.7787, 0.4839, 0.9977], ["Sc", 0.9551, 0.3214, 0.9155], ["O", 0.1361, 0.9515, 0.5705], ["O", 0.6535, 0.0171, 0.7362], ["O", 0.2538, 0.9842, 0.8631], ["O", 0.9655, 0.772, 0.5522], ["Sc", 0.0791, 0.3708, 0.827], ["O", 0.8129, 0.5265, 0.6052], ["O", 0.4676, 0.2804, 0.5927], ["O", 0.633, 0.2857, 0.838], ["O", 0.4464, 0.8917, 0.7014], ["O", 0.0015, 0.9901, 0.8856], ["Sc", 0.6848, 0.1623, 0.7851], ["Sc", 0.1526, 0.7032, 0.6718], ["O", 0.1666, 0.8214, 0.7224], ["O", 0.9711, 0.6504, 0.6852], ["O", 0.9711, 0.1098, 0.5819], ["O", 0.8621, 0.9695, 0.6406], ["O", 0.901, 0.3693, 0.9822], ["Sc", 0.5286, 0.13, 0.5595], ["O", 0.1214, 0.6115, 0.4911], ["Sc", 0.6114, 0.268, 0.6459], ["O", 0.2222, 0.7582, 0.8075], ["O", 0.4974, 0.1803, 0.7791], ["O", 0.5584, 0.495, 0.7689], ["O", 0.8631, 0.1125, 0.7644], ["O", 0.5665, 0.4867, 0.5014], ["O", 0.4854, 0.8198, 0.5943], ["Sc", 0.6654, 0.1481, 0.8915], ["O", 0.8891, 0.8911, 0.4724], ["O", 0.702, 0.2619, 0.5828], ["Sc", 0.3264, 0.8475, 0.7596], ["Sc", 0.8694, 0.7913, 0.6563], ["O", 0.3539, 0.2644, 0.8503], ["O", 0.7425, 0.7503, 0.6089], ["Sc", 0.8188, 0.0459, 0.7017], ["O", 0.7988, 0.2743, 0.8967], ["O", 0.4109, 0.6769, 0.7683], ["O", 0.2426, 0.002, 0.9478], ["O", 0.6392, 0.4294, 0.6742], ["O", 0.4487, 0.321, 0.9473], ["O", 0.7453, 0.7948, 0.881], ["Sc", 0.4684, 0.4337, 0.5543], ["O", 0.7366, 0.3117, 0.7517], ["O", 0.2308, 0.271, 0.686], ["O", 0.468, 0.9949, 0.5088], ["Sc", 0.3824, 0.9206, 0.6371], ["Sc", 0.8818, 0.8763, 0.9125], ["O", 0.8337, 0.8647, 0.7176], ["Sc", 0.9469, 0.9513, 0.5398], ["O", 0.2414, 0.5589, 0.6979], ["O", 0.3014, 0.0421, 0.7588], ["O", 0.6103, 0.0332, 0.602], ["Sc", 0.7751, 0.3997, 0.844], ["O", 0.6227, 0.1401, 0.4821], ["Sc", 0.4758, 0.0622, 0.7264], ["O", 0.9325, 0.814, 0.9695], ["O", 0.8306, 0.532, 0.7853], ["Sc", 0.5403, 0.6315, 0.8175], ["O", 0.3692, 0.0551, 0.5854], ["O", 0.9089, 0.2994, 0.814], ["Sc", 0.2659, 0.581, 0.8061], ["O", 0.9703, 0.465, 0.8775], ["Sc", 0.3866, 0.0796, 0.8256], ["O", 0.7617, 0.1815, 0.6645], ["Sc", 0.8323, 0.6585, 0.5545], ["Sc", 0.8308, 0.689, 0.829], ["O", 0.0348, 0.0564, 0.4935], ["Sc", 0.6503, 0.6608, 0.9114], ["O", 0.7073, 0.6622, 0.7027], ["O", 0.0673, 0.2251, 0.87], ["O", 0.3212, 0.5286, 0.5685], ["O", 0.2487, 0.8055, 0.5167], ["O", 0.7608, 0.0074, 0.9363], ["Sc", 0.1332, 0.7664, 0.5757], ["O", 0.0951, 0.5872, 0.6108], ["Sc", 0.4663, 0.35, 0.8043], ["Sc", 0.1108, 0.849, 0.8462], ["O", 0.0925, 0.3876, 0.5142], ["O", 0.7503, 0.0571, 0.8411], ["O", 0.1063, 0.5108, 0.7804], ["Sc", 0.3461, 0.8649, 0.9042], ["Sc", 0.059, 0.0046, 0.6339], ["O", 0.0435, 0.8255, 0.6363], ["Sc", 0.1378, 0.0902, 0.906], ["O", 0.018, 0.0469, 0.702], ["O", 0.5028, 0.7606, 0.872], ["Sc", 0.4109, 0.6586, 0.6054], ["O", 0.5563, 0.5552, 0.587], ["Sc", 0.6577, 0.8214, 0.7337], ["O", 0.4711, 0.9267, 0.7976], ["Sc", 0.418, 0.5527, 0.7202], ["Sc", 0.0102, 0.8866, 0.7468], ["Sc", 0.3188, 0.1994, 0.6313], ["O", 0.3833, 0.364, 0.481], ["O", 0.6138, 0.1562, 0.9696], ["O", 0.1997, 0.4903, 0.8597], ["O", 0.9557, 0.7433, 0.7843], ["Sc", 0.6474, 0.8659, 0.57], ["O", 0.4772, 0.6273, 0.6651], ["Sc", 0.6513, 0.59, 0.6416], ["Sc", 0.9174, 0.2813, 0.7475], ["O", 0.9805, 0.7333, 0.8748], ["Sc", 0.1776, 0.1235, 0.7206], ["O", 0.4721, 0.1681, 0.6732], ["O", 0.6899, 0.5672, 0.8543], ["O", 0.2027, 0.2752, 0.5862], ["O", 0.7781, 0.982, 0.5496], ["Sc", 0.3465, 0.4019, 0.8939], ["O", 0.7521, 0.5423, 0.9454], ["O", 0.9757, 0.4202, 0.7064], ["O", 0.9066, 0.5221, 0.5162], ["O", 0.0463, 0.9775, 0.8009], ["O", 0.8362, 0.2797, 0.5029], ["Sc", 0.7897, 0.1026, 0.6012], ["O", 0.2153, 0.7517, 0.8984], ["O", 0.2715, 0.7722, 0.6252], ["Sc", 0.6024, 0.8975, 0.8439], ["O", 0.3868, 0.8577, 0.9784], ["O", 0.6728, 0.7651, 0.796], ["O", 0.3309, 0.4289, 0.765], ["Sc", 0.9378, 0.1033, 0.8284], ["Sc", 0.1046, 0.6035, 0.9027], ["O", 0.2345, 0.0432, 0.6576], ["O", 0.1024, 0.261, 0.7647], ["O", 0.096, 0.6349, 0.9779], ["Sc", 0.8303, 0.3778, 0.5589], ["Sc", 0.1605, 0.4476, 0.5735], ["O", 0.432, 0.5046, 0.8474], ["O", 0.5166, 0.0379, 0.8748], ["Sc", 0.2821, 0.9917, 0.5318], ["O", 0.2418, 0.1621, 0.506], ["O", 0.0532, 0.2063, 0.9598], ["Sc", 0.9696, 0.5898, 0.7489], ["Sc", 0.0791, 0.2131, 0.5427], ["O", 0.9827, 0.3646, 0.5931], ["O", 0.227, 0.4776, 0.9419], ["Sc", 0.7049, 0.4823, 0.7345], ["Sc", 0.9617, 0.4905, 0.642], ["O", 0.717, 0.7517, 0.5152], ["Sc", 0.1792, 0.4018, 0.7264], ["O", 0.5525, 0.6954, 0.964]]}, "definitions": "The barrier for holes is the channel's valence edge less the insulator's, and that for electrons is the insulator's conduction edge less the channel's. By our own rule, the glass's valence edge passes over one filled level for every 20 anions, which in oxides usually puts it 0.2 to 0.7 eV under the highest, and with nitrogen can put it further. Its conduction edge passes over up to as many empty levels that are spread over fewer than ten atoms.", "run_times": ["r²SCAN and HSE06 on the channel's crystal in our DFT code (8 atoms): 40 s on 16 vCPUs (AMD EPYC).", "melt, quench and vibrations of the glass with PET-MAD, 6 runs (105 atoms): 959 to 2,937 s each on 4 vCPUs (AMD EPYC, Intel Xeon).", "r²SCAN relaxation of the glass in our DFT code, 6 runs (105 atoms): 75 to 466 s each on 16 vCPUs (AMD EPYC, Intel Xeon).", "levels of the glass in our DFT code, once with HSE06 and twice with dielectric-dependent PBE0, 6 runs (105 atoms): 253 to 497 s each on 16 vCPUs (AMD EPYC).", "melt and quench of the insulator on the channel with PET-MAD, 10 runs (229 atoms): 610 to 1,362 s each on 16 vCPUs (AMD EPYC, Intel Xeon).", "r²SCAN relaxation of the stack in our DFT code, 10 runs (229 atoms): 195 to 388 s each on 16 vCPUs (AMD EPYC, Intel Xeon)."]}